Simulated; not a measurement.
{"series": "Core levels after adsorption of compounds of Al on dried amorphous SiO₂, with strained, exposed Si and 1.4 free OH per nm²", "what_changes": "the ligands", "about": "These values are gathered from the members' own records, and the series may have further members that aren't given here. A pair of members is compared in the methods that have both. The methods disagree on it if two put it in opposite orders, each by more than any stated margin, and it's otherwise too close to tell if one is within that margin. Signs are counted likewise. A percentage is null where the mean size is within the margin. Agreement between methods doesn't show that they're right.", "quantities": [{"quantity": "Al 2p3/2 binding energy from the clean face's vacuum level, in eV", "methods_and_checks": ["Plane-wave PAW DFT in VASP 6.6.1, as the difference of total energies with and without a core hole, corrected on a surface for the hole's periodic images. Each functional takes the same structure, which r²SCAN+rVV10 in our DFT code relaxed, mostly from a learned potential's proposal. Each element's binding energies are tied to one measured line, so the functionals' agreement on their size shows little, and it's their changes between members that test them. The runs have a frozen core, and on our test molecules r²SCAN's 2p shifts of Al, Si, P and S were on average 6 to 7% larger than all-electron PySCF's, by up to 0.6 eV, and some metals' were off by as large a share or more. A small shift whose initial- and final-state parts nearly cancel can be off by a larger one. A member with unlike atoms of an element gives the sort that its note names. Unless the quantity names an element, that atom can be of another element from one member to the next, as the one that binds comes first. Outside metals each face has its own zero, its vacuum level, so a change of binding energy between faces includes that of their potentials, and spectra wouldn't show it as it stands. Members can differ in their site and coverage, and their own records have the known errors."], "members": [{"member": "AlCl3", "note": "2p3/2 of Al in AlCl3, bonded to 3 Cl, and to O of the surface; its sort is unchecked against measurements", "r²SCAN": 80.85, "HSE06": 80.81, "PBEsol": 80.57}, {"member": "AlMe2Cl", "note": "2p3/2 of Al in AlMe2Cl, bonded to 2 C and Cl, and to O of the surface; its sort is unchecked against measurements", "r²SCAN": 79.78, "HSE06": 79.75, "PBEsol": 79.64}, {"member": "AlMe3", "note": "2p3/2 of Al in AlMe3, bonded to 2 C, and to O of the surface; its own record has a doubt; its sort is unchecked against measurements", "r²SCAN": 80.25, "HSE06": 80.24, "PBEsol": 80.09}, {"member": "AlMe2(OiPr)", "note": "2p3/2 of Al in AlMe2(OiPr), bonded to O and 2 C, and to O of the surface; its sort is unchecked against measurements", "r²SCAN": 79.82, "HSE06": 79.79, "PBEsol": 79.68}, {"member": "AlEt3", "note": "2p3/2 of Al in AlEt3, bonded to 3 C, and to O of the surface; its sort is unchecked against measurements", "r²SCAN": 77.65, "HSE06": 77.59, "PBEsol": 77.55}], "agreement": {"margin": 0.1, "all methods": {"on_each_member's_sign": {"agree": 5, "disagree": 0}, "on_each_pair's_order": {"agree": 9, "disagree": 0, "too_close_to_tell": 1}}, "HSE06 against r²SCAN": {"on_each_member's_sign": {"agree": 5, "disagree": 0}, "on_each_pair's_order": {"agree": 9, "disagree": 0, "too_close_to_tell": 1}, "mean_difference": -0.034, "mean_absolute_difference_as_percent_of_the_mean_size": 0.0, "mean_absolute_difference_in_changes_between_members_as_percent_of_their_mean_size": 1.6}, "PBEsol against r²SCAN": {"on_each_member's_sign": {"agree": 5, "disagree": 0}, "on_each_pair's_order": {"agree": 9, "disagree": 0, "too_close_to_tell": 1}, "mean_difference": -0.164, "mean_absolute_difference_as_percent_of_the_mean_size": 0.2, "mean_absolute_difference_in_changes_between_members_as_percent_of_their_mean_size": 5.5}}}, {"quantity": "shift of the named atom's line from the free molecule's, in eV", "methods_and_checks": ["Plane-wave PAW DFT in VASP 6.6.1, as the difference of total energies with and without a core hole, corrected on a surface for the hole's periodic images. Each functional takes the same structure, which r²SCAN+rVV10 in our DFT code relaxed, mostly from a learned potential's proposal. Each element's binding energies are tied to one measured line, so the functionals' agreement on their size shows little, and it's their changes between members that test them. The runs have a frozen core, and on our test molecules r²SCAN's 2p shifts of Al, Si, P and S were on average 6 to 7% larger than all-electron PySCF's, by up to 0.6 eV, and some metals' were off by as large a share or more. A small shift whose initial- and final-state parts nearly cancel can be off by a larger one. A member with unlike atoms of an element gives the sort that its note names. Unless the quantity names an element, that atom can be of another element from one member to the next, as the one that binds comes first. Outside metals each face has its own zero, its vacuum level, so a change of binding energy between faces includes that of their potentials, and spectra wouldn't show it as it stands. Members can differ in their site and coverage, and their own records have the known errors."], "members": [{"member": "AlCl3", "note": "2p3/2 of Al in AlCl3, bonded to 3 Cl, and to O of the surface; counted from free AlCl3's Al bonded to 3 Cl; its sort is unchecked against measurements", "r²SCAN": -1.79, "HSE06": -1.83, "PBEsol": -1.84}, {"member": "AlMe2Cl", "note": "2p3/2 of Al in AlMe2Cl, bonded to 2 C and Cl, and to O of the surface; counted from free AlMe2Cl's Al bonded to 2 C and Cl; its sort is unchecked against measurements", "r²SCAN": -0.68, "HSE06": -0.68, "PBEsol": -0.73}, {"member": "AlMe3", "note": "2p3/2 of Al in AlMe3, bonded to 2 C, and to O of the surface; counted from free AlMe3's Al bonded to 3 C; its own record has a doubt; its sort is unchecked against measurements", "r²SCAN": 0.91, "HSE06": 0.94, "PBEsol": 0.77}, {"member": "AlMe2(OiPr)", "note": "2p3/2 of Al in AlMe2(OiPr), bonded to O and 2 C, and to O of the surface; counted from free AlMe2(OiPr)'s Al bonded to O and 2 C; its sort is unchecked against measurements", "r²SCAN": 0.38, "HSE06": 0.36, "PBEsol": 0.31}, {"member": "AlEt3", "note": "2p3/2 of Al in AlEt3, bonded to 3 C, and to O of the surface; counted from free AlEt3's Al bonded to 3 C; its sort is unchecked against measurements", "r²SCAN": -1.26, "HSE06": -1.29, "PBEsol": -1.32}], "agreement": {"margin": 0.1, "all methods": {"on_each_member's_sign": {"agree": 5, "disagree": 0}, "on_each_pair's_order": {"agree": 10, "disagree": 0}}, "HSE06 against r²SCAN": {"on_each_member's_sign": {"agree": 5, "disagree": 0}, "on_each_pair's_order": {"agree": 10, "disagree": 0}, "mean_difference": -0.012, "mean_absolute_difference_as_percent_of_the_mean_size": 2.4, "mean_absolute_difference_in_changes_between_members_as_percent_of_their_mean_size": 2.4}, "PBEsol against r²SCAN": {"on_each_member's_sign": {"agree": 5, "disagree": 0}, "on_each_pair's_order": {"agree": 10, "disagree": 0}, "mean_difference": -0.074, "mean_absolute_difference_as_percent_of_the_mean_size": 7.4, "mean_absolute_difference_in_changes_between_members_as_percent_of_their_mean_size": 2.8}}}, {"quantity": "Cl 2p3/2 binding energy from the clean face's vacuum level, in eV", "methods_and_checks": ["Plane-wave PAW DFT in VASP 6.6.1, as the difference of total energies with and without a core hole, corrected on a surface for the hole's periodic images. Each functional takes the same structure, which r²SCAN+rVV10 in our DFT code relaxed, mostly from a learned potential's proposal. Each element's binding energies are tied to one measured line, so the functionals' agreement on their size shows little, and it's their changes between members that test them. The runs have a frozen core, and on our test molecules r²SCAN's 2p shifts of Al, Si, P and S were on average 6 to 7% larger than all-electron PySCF's, by up to 0.6 eV, and some metals' were off by as large a share or more. A small shift whose initial- and final-state parts nearly cancel can be off by a larger one. A member with unlike atoms of an element gives the sort that its note names. Unless the quantity names an element, that atom can be of another element from one member to the next, as the one that binds comes first. Outside metals each face has its own zero, its vacuum level, so a change of binding energy between faces includes that of their potentials, and spectra wouldn't show it as it stands. Members can differ in their site and coverage, and their own records have the known errors."], "members": [{"member": "AlCl3", "note": "2p3/2 of Cl in AlCl3, bonded to Al; its sort is unchecked against measurements", "r²SCAN": 204.54, "HSE06": 204.52, "PBEsol": 204.52}, {"member": "AlMe2Cl", "note": "2p3/2 of Cl in AlMe2Cl, bonded to Al, and to Si of the surface; its sort is unchecked against measurements", "r²SCAN": 206.45, "HSE06": 206.46, "PBEsol": 206.38}], "agreement": {"margin": 0.1, "all methods": {"on_each_member's_sign": {"agree": 2, "disagree": 0}, "on_each_pair's_order": {"agree": 1, "disagree": 0}}, "HSE06 against r²SCAN": {"on_each_member's_sign": {"agree": 2, "disagree": 0}, "on_each_pair's_order": {"agree": 1, "disagree": 0}, "mean_difference": -0.005, "mean_absolute_difference_as_percent_of_the_mean_size": 0.0, "mean_absolute_difference_in_changes_between_members_as_percent_of_their_mean_size": 1.6}, "PBEsol against r²SCAN": {"on_each_member's_sign": {"agree": 2, "disagree": 0}, "on_each_pair's_order": {"agree": 1, "disagree": 0}, "mean_difference": -0.045, "mean_absolute_difference_as_percent_of_the_mean_size": 0.0, "mean_absolute_difference_in_changes_between_members_as_percent_of_their_mean_size": 2.6}}}, {"quantity": "shift from the substrate's own line, of a surface atom that the species has changed, in eV", "methods_and_checks": ["Plane-wave PAW DFT in VASP 6.6.1, as the difference of total energies with and without a core hole, corrected on a surface for the hole's periodic images. Each functional takes the same structure, which r²SCAN+rVV10 in our DFT code relaxed, mostly from a learned potential's proposal. Each element's binding energies are tied to one measured line, so the functionals' agreement on their size shows little, and it's their changes between members that test them. The runs have a frozen core, and on our test molecules r²SCAN's 2p shifts of Al, Si, P and S were on average 6 to 7% larger than all-electron PySCF's, by up to 0.6 eV, and some metals' were off by as large a share or more. A small shift whose initial- and final-state parts nearly cancel can be off by a larger one. A member with unlike atoms of an element gives the sort that its note names. Unless the quantity names an element, that atom can be of another element from one member to the next, as the one that binds comes first. Outside metals each face has its own zero, its vacuum level, so a change of binding energy between faces includes that of their potentials, and spectra wouldn't show it as it stands. Members can differ in their site and coverage, and their own records have the known errors."], "members": [{"member": "AlCl3", "note": "1s of surface O bonded to H and Si, and to Al of the species; its sort is unchecked against measurements", "r²SCAN": 2.27, "HSE06": 2.26, "PBEsol": 2.14}, {"member": "AlMe2Cl", "note": "2p3/2 of surface Si bonded to 4 O, and to Cl of the species; its sort is unchecked against measurements", "r²SCAN": 1.04, "HSE06": 1.1, "PBEsol": 0.97}, {"member": "AlMe3", "note": "2p3/2 of surface Si bonded to 4 O, and to C of the species; its own record has a doubt; its sort is unchecked against measurements", "r²SCAN": 0.1, "HSE06": 0.13, "PBEsol": 0.12}, {"member": "AlMe2(OiPr)", "note": "2p3/2 of surface Si bonded to 4 O, and to O of the species; its sort is unchecked against measurements", "r²SCAN": 0.23, "HSE06": 0.25, "PBEsol": 0.22}, {"member": "AlEt3", "note": "1s of surface O bonded to H and Si, and to Al of the species; its sort is unchecked against measurements", "r²SCAN": 1.44, "HSE06": 1.41, "PBEsol": 1.31}], "agreement": {"margin": 0.1, "all methods": {"on_each_member's_sign": {"agree": 4, "disagree": 0, "too_close_to_tell": 1}, "on_each_pair's_order": {"agree": 9, "disagree": 0, "too_close_to_tell": 1}}, "HSE06 against r²SCAN": {"on_each_member's_sign": {"agree": 4, "disagree": 0, "too_close_to_tell": 1}, "on_each_pair's_order": {"agree": 10, "disagree": 0}, "mean_difference": 0.014, "mean_absolute_difference_as_percent_of_the_mean_size": 3.0, "mean_absolute_difference_in_changes_between_members_as_percent_of_their_mean_size": 4.0}, "PBEsol against r²SCAN": {"on_each_member's_sign": {"agree": 4, "disagree": 0, "too_close_to_tell": 1}, "on_each_pair's_order": {"agree": 9, "disagree": 0, "too_close_to_tell": 1}, "mean_difference": -0.064, "mean_absolute_difference_as_percent_of_the_mean_size": 7.1, "mean_absolute_difference_in_changes_between_members_as_percent_of_their_mean_size": 7.6}}}, {"quantity": "C 1s binding energy from the clean face's vacuum level, in eV", "methods_and_checks": ["Plane-wave PAW DFT in VASP 6.6.1, as the difference of total energies with and without a core hole, corrected on a surface for the hole's periodic images. Each functional takes the same structure, which r²SCAN+rVV10 in our DFT code relaxed, mostly from a learned potential's proposal. Each element's binding energies are tied to one measured line, so the functionals' agreement on their size shows little, and it's their changes between members that test them. The runs have a frozen core, and on our test molecules r²SCAN's 2p shifts of Al, Si, P and S were on average 6 to 7% larger than all-electron PySCF's, by up to 0.6 eV, and some metals' were off by as large a share or more. A small shift whose initial- and final-state parts nearly cancel can be off by a larger one. A member with unlike atoms of an element gives the sort that its note names. Unless the quantity names an element, that atom can be of another element from one member to the next, as the one that binds comes first. Outside metals each face has its own zero, its vacuum level, so a change of binding energy between faces includes that of their potentials, and spectra wouldn't show it as it stands. Members can differ in their site and coverage, and their own records have the known errors."], "members": [{"member": "AlMe2Cl", "note": "1s of C in AlMe2Cl, bonded to 3 H and Al; its sort is unchecked against measurements", "r²SCAN": 289.41, "HSE06": 289.45, "PBEsol": 289.47}, {"member": "AlMe3", "note": "1s of C in AlMe3, bonded to 3 H, and to Si of the surface; its own record has a doubt; its sort is unchecked against measurements", "r²SCAN": 290.51, "HSE06": 290.55, "PBEsol": 290.54}, {"member": "AlMe2(OiPr)", "note": "1s of C in AlMe2(OiPr), bonded to 3 H and Al; the mean of 1 at 288.80 and 1 at 289.58 in r²SCAN; its sort is unchecked against measurements", "r²SCAN": 289.19, "HSE06": 289.23, "PBEsol": 289.25}, {"member": "AlEt3", "note": "1s of C in AlEt3, bonded to 2 H, C and Al; its sort is unchecked against measurements", "r²SCAN": 288.23, "HSE06": 288.25, "PBEsol": 288.31}], "agreement": {"margin": 0.1, "all methods": {"on_each_member's_sign": {"agree": 4, "disagree": 0}, "on_each_pair's_order": {"agree": 6, "disagree": 0}}, "HSE06 against r²SCAN": {"on_each_member's_sign": {"agree": 4, "disagree": 0}, "on_each_pair's_order": {"agree": 6, "disagree": 0}, "mean_difference": 0.035, "mean_absolute_difference_as_percent_of_the_mean_size": 0.0, "mean_absolute_difference_in_changes_between_members_as_percent_of_their_mean_size": 0.8}, "PBEsol against r²SCAN": {"on_each_member's_sign": {"agree": 4, "disagree": 0}, "on_each_pair's_order": {"agree": 6, "disagree": 0}, "mean_difference": 0.0575, "mean_absolute_difference_as_percent_of_the_mean_size": 0.0, "mean_absolute_difference_in_changes_between_members_as_percent_of_their_mean_size": 2.1}}}]}